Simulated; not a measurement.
{"formula": "BaCoRuAs2", "space_group": "I-4m2", "property": "orbital make-up of the electronic states", "method": {"name": "r²SCAN, with Löwdin's projections of the states", "program": "our DFT code", "known_error": "In our tests on 61 crystals, our DFT code and VASP agreed within 0.05 eV on a centre and 1 point on a share nine times in ten, but another choice of orbitals often changes a share by 10 to 60% of itself, and typically moves a centre by 0.1 eV, or by 0.3 for an early metal's d and 0.7 for a metal's p."}, "notes": ["Our DFT code projects the states on free atoms' orbitals, made orthogonal by Löwdin's method, and our own script averages over energy, so counts and shares are approximate.", "A shell's centre is the mean energy of the middle 80% of its filled states, over all its element's atoms, and its marks are the means around their 10% and 90% points. Its count includes its share of the bonds, so a formally empty shell has one too.", "Energies are from the Fermi level, and states are counted down to −12 eV, or −17 for Ba 5p, As 4s and As 4p. A shell may have gaps between its marks, so its centre is a mean and needn't be a level. Weight in a distant band can pull a mark far out, and the centre too.", "Densities of states are of both spins, and are converged to about 5%, except beside narrow peaks and in dips. Those at the Fermi level are averaged over about 0.1 eV, so beside a steep edge they take in its tail.", "The rest of the states lies in shells that aren't named, such as most elements' outer s, or in no orbital, as between the atoms. Most metals' empty p shells aren't projected on, so their neighbours' counts and shares take in part of that weight.", "The empty d shell of Ba is projected on for the shares, and not for the counts.", "The d shell of Ba is wide enough to take in part of the neighbours' states, so its weight at the Fermi level can be too high.", "These states are calculated without spin–orbit coupling, which would split Ba 5p.", "The remaining notes are on the crystal's structure and ground state.", "r²SCAN puts the magnetic metals Cr, Fe and Co too low in energy beside many of their compounds, so one that has been made can seem unstable, most of all where that element is among its competing phases."], "structure": {"cell": {"a": 3.985, "c": 12.912}, "sites": [["Ba", "2a", 0, 0, 0], ["Co", "2c", 0, 0.5, 0.25], ["Ru", "2d", 0, 0.5, 0.75], ["As", "4e", 0, 0, 0.3494]], "relaxed_in": "r²SCAN", "starting_structure": "a calculated one, made by putting other elements into a structure from the Materials Project or the Crystallography Open Database and relaxing it with the learned potential PET-OMat"}, "values": {"filled_shells": {"Ba 5p": {"electrons_per_atom": 6.0, "centre_eV": -14.34, "lower_mark_eV": -14.8, "upper_mark_eV": -13.4}, "Co 3d": {"electrons_per_atom": 8.0, "centre_eV": -1.76, "lower_mark_eV": -3.8, "upper_mark_eV": -0.8}, "Ru 4d": {"electrons_per_atom": 7.5, "centre_eV": -2.97, "lower_mark_eV": -5.3, "upper_mark_eV": -1.0}, "As 4s": {"electrons_per_atom": 1.7, "centre_eV": -11.88, "lower_mark_eV": -12.9, "upper_mark_eV": -8.2}, "As 4p": {"electrons_per_atom": 3.9, "centre_eV": -4.16, "lower_mark_eV": -5.7, "upper_mark_eV": -1.8}}, "states_at_the_fermi_level_per_eV_per_atom": 0.44, "mean_states_per_eV_per_atom_in_ranges_from_the_fermi_level": {"−1.5 to 0 eV": 0.92, "−0.3 to 0 eV": 0.31, "0 to 0.3 eV": 0.54, "0 to 1.5 eV": 0.73}, "shares_at_the_fermi_level_percent": {"Co 3d": 25, "Ba 5d": 22, "Ru 4d": 22, "As 4p": 20, "As 4s": 2, "the rest": 9}, "states_at_the_fermi_level_per_eV_per_atom_of_its_element": {"Ba 5d": 0.49, "Co 3d": 0.55, "Ru 4d": 0.47, "As 4s": 0.021, "As 4p": 0.21}}, "ground_state": {"method": "r²SCAN", "program": "our DFT code", "energy_above_hull_meV_per_atom": 13, "magnetic_order": "none"}, "notes_on_the_results": {"notes": ["Within 1.5 eV of the Fermi level the density of states, per eV and atom and averaged over about 0.1 eV, is highest (2.11) at −1.30 eV. It stays above half of that from −1.78 to −0.93 eV, which reaches beyond those 1.5 eV. Within 1.5 eV of the Fermi level it is lowest (0.27) at −0.25 eV."]}, "run_times": {"this_property": ["Our DFT code, r²SCAN single point with density of states, 2 runs (5 atoms, 9×9×9 k-mesh, 17×17×17 k-mesh for the density of states): 21 to 26 s each on 16 vCPUs (AMD EPYC).", "Of these, the runs added for the analysis of the shells (methods run: r²SCAN) used 5.6 vCPU-minutes.", "Of these, the runs added for the analysis of the Fermi level (methods run: r²SCAN) used 6.9 vCPU-minutes.", "A calculation may also rest on runs that weren't added for it."]}}